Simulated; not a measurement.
{"formula": "ZnRuTaO6", "space_group": "P4_2nm", "property": "magnetic ordering temperature, exchange couplings and magnons", "method": {"name": "r²SCAN linear response, with a classical Monte Carlo", "program": "The DFT code and UppASD 6.0.2"}, "notes": ["The spins are turned slightly, with all the electrons free to relax, and the energy is mapped on E = −Σ J e·e over pairs of unit vectors, so a positive J favours parallel spins.", "The magnons are from linear spin-wave theory without anisotropy.", "The Curie–Weiss temperature is much rougher than an ordering temperature, and can have the wrong sign where couplings compete.", "A coupling's neighbours are the number of such pairs that an atom of its first site has, on average.", "With the same couplings, quantum spins S would have mean-field and Curie–Weiss temperatures (S + 1)/S times as large as these classical ones.", "An element's sites are numbered as they come in the structure.", "The values leave out spin–orbit coupling.", "The remaining notes are on the crystal's structure and ground state.", "The magnetic orders were compared without spin–orbit coupling, which is strong on Ru, and can change which is lowest.", "r²SCAN can choose the wrong magnetic order, or give one to a crystal that really has none."], "caution": "The crystal's structure or ground state is in some doubt; see the notes after the results.", "values": {"neel_temperature_K": 82, "mean_field_temperature_K": 128, "curie_weiss_temperature_K": -162, "model_keeps_the_order": true, "magnon_bandwidth_meV": 26, "fastest_magnon_speed_km_per_s": 12, "slowest_magnon_speed_km_per_s": 5.5, "mean_spins_with_what_they_induce_μB": {"Ru": 2.9}, "chief_couplings": [{"pair": "Ru–Ru", "distance_Å": 4.68, "neighbours": 4, "spins": "opposed", "J_meV": -8.0}, {"pair": "Ru–Ru", "distance_Å": 5.63, "neighbours": 4, "spins": "opposed", "J_meV": -1.2}, {"pair": "Ru–Ru", "distance_Å": 5.63, "neighbours": 4, "spins": "parallel", "J_meV": -0.6}, {"pair": "Ru–Ru", "distance_Å": 6.62, "neighbours": 2, "spins": "parallel", "J_meV": -1.6}, {"pair": "Ru–Ru", "distance_Å": 6.62, "neighbours": 2, "spins": "parallel", "J_meV": 0.3}]}, "structure": {"cell": {"a": 4.683, "c": 9.098}, "sites": [["Zn", "2a", 0, 0, 0], ["Ru", "2a", 0, 0, 0.3326], ["Ta", "2a", 0, 0, 0.6694], ["O", "4c", 0.189, 0.189, 0.4976], ["O", "4c", 0.2, 0.2, 0.1774], ["O", "4c", 0.2069, 0.2069, 0.8237]], "relaxed_in": "r²SCAN", "starting_structure": "a calculated one from the Alexandria database"}, "ground_state": {"method": "r²SCAN", "program": "dft", "energy_above_hull_meV_per_atom": 33, "magnetic_order": "antiferromagnetic"}, "notes_on_the_results": {"notes": ["In this calculation it is an insulator. The moments on O1 (0.14 μB), O2 (0.11 μB) and O3 (0.10 μB) count as induced, and not as spins. Induced moments are by Hirshfeld's partitioning.", "All of one atom's couplings add up to: Ru +33.0 meV. In such a sum each counts as positive where it favours this order. The model fades them out between 7 and 14 Å, and each sum is of the faded ones, though the chief couplings are given whole. In the model, parallel spins lie 37 meV per spin above this order, with the structure held.", "In the model this order is stable against every small turn, so no spiral, canting or other order lies lower.", "The response is on a k-mesh of 75 points, with a smearing of 0.05 eV.", "Moments on 4d and 5d elements, here Ru, often shrink when they're turned far, which this model leaves out.", "The remaining notes are on the crystal's structure and ground state.", "Without a U, the gap in r²SCAN of a compound with moments on an open d shell can be several times too narrow."]}, "run_times": {"this_property": ["r²SCAN single point (36 atoms, 32 k-points, spin-polarised, light settings): 30 s on 4 vCPUs (AMD EPYC).", "r²SCAN single point with exchange couplings (36 atoms, 75 k-points, spin-polarised): 4.5 min on 16 vCPUs (Intel Xeon).", "UppASD, classical Heisenberg Monte Carlo temperature scan with the model's ground state and spin waves (4 spins and 228 couplings per cell, supercells of some thousands of spins): 81 s on 2 vCPUs (AMD EPYC).", "Together these used 76 vCPU-minutes."]}}